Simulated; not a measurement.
{"formula": "MgNi3B2", "space_group": "P6_422", "property": "dilute substitutional solute", "of": {"solute": "Bi"}, "method": {"name": "r²SCAN supercell, relaxed in a fixed cell and corrected for its strain", "program": "dft", "known_error": "In pure non-magnetic metals, plain r²SCAN missed 22 measured heats of solution by 0.13 eV on average and up to 0.5, 32 changes of volume by 0.6 Å³ and up to 3.8, with transition metals' the worst, and 18 bindings with a vacancy by 0.07 eV and up to 0.2, and all three heats at saturation were 0.3 to 0.7 eV too high; no compound was checked."}, "notes": ["One atom of Bi took the place of one of Mg or Ni or B in a supercell of 72 atoms that repeats every 9.7 Å, and the atoms were relaxed in the fixed cell. Each of four unlike sites was calculated.", "An element's sites are numbered in the order in which the structure lists them."], "values": {"replaces": "Mg", "heat_of_solution_from_its_element_eV": 2.01, "chemical_potential_of_the_replaced_atom_for_that_heat_from_its_element_eV": -0.94, "heat_of_solution_at_saturation_eV": 2.01, "change_of_volume_Å3_per_solute_atom": 8.0}, "structure": {"cell": {"a": 4.843, "c": 8.693}, "sites": [["Mg", "3a", 0, 0, 0], ["Ni", "3d", 0.5, 0, 0.5], ["Ni", "6f", 0.5, 0, 0.2076], ["B", "6i", 0.3868, 0.7736, 0]], "relaxed_in": "r²SCAN", "starting_structure": "a calculated one from the Materials Project"}, "ground_state": {"method": "r²SCAN", "program": "dft", "energy_above_hull_meV_per_atom": 0, "magnetic_order": "none"}, "notes_on_the_results": {"notes": ["Its heat of solution on Mg is 2.01 eV, counted from rhombohedral Bi (space group R-3m). That is for the growth of the host that favours the solute most, with a chemical potential, counted from the element at 0 K, of −0.94 eV for Mg, in equilibrium with solid Ni₄B₃ from the Materials Project and solid Ni₂B from the Materials Project. The heat would be 4.57 eV on Ni1, 5.38 eV on B and 5.65 eV on Ni2, in the growth that favours each. So those differences needn't be site preferences. The Bi prefers the site of Mg to that of Ni1 by 2.85 eV where the host is grown poorest in Mg, the site of Mg to that of Ni1 by 1.62 eV where it is poorest in Ni, and the site of Mg to that of Ni1 by 2.46 eV where it is poorest in B. None of the compounds of Bi that were calculated would form first in that growth, so the heat at saturation is the same. The higher the heat at saturation, the less dissolves.", "With the Bi on Mg, relaxing moves the nearest atoms: 4 B by 0.12 Å outwards; 12 Ni by 0.04 Å outwards; 2 Mg by 0.04 Å outwards. The Bi stays on the site, and as nearest neighbours has 12 Ni at 2.70 to 3.06 Å, 4 B at 2.72 Å and 2 Mg at 2.93 Å. By the cell's stress and the host's bulk modulus, each atom of Bi would swell the crystal by 8.0 Å³, or 82% of a mean atom's volume. For the fixed cell's strain, 0.04 eV has been taken off its energy there. For a large misfit, larger cells changed the heats by up to 0.2 eV in our three tests, and may change them by more. This state has no moments, and no run started with one on the solute.", "On Ni1 the Bi would change the volume by +17.5 Å³, and has 6 Ni at 2.52 to 2.58 Å, 4 B at 2.54 Å and 4 Mg at 2.96 Å. On B it would change the volume by +29.8 Å³, and has 6 Ni at 2.33 to 2.57 Å, 1 B at 2.44 Å and 2 Mg at 2.79 Å. On Ni2 it would change the volume by +20.8 Å³, and has 4 B at 2.42 to 2.49 Å, 5 Ni at 2.55 to 2.68 Å and 2 Mg at 2.80 Å.", "No site between the atoms was calculated. Each cell was relaxed again after the Bi had been pushed 0.3 Å off its place, so that no symmetry could hold it. That gained no more than 0.02 eV. A lower form may still have been missed. Zero-point motion and the entropy of vibrations are left out."]}, "run_times": {"this_property": ["Choice of a supercell: 3 s on 16 vCPUs (AMD EPYC).", "r²SCAN single point, 11 runs: from 24 s (18 atoms, 768 k-points) to 3.0 min (72 atoms, 192 k-points) on 16 vCPUs (AMD EPYC), summing to 15 min.", "r²SCAN relaxation in a fixed cell, 12 runs (72 atoms, 3×3×3 k-mesh): from 39 s (4 steps) to 92 s (8 steps) on 16 vCPUs (AMD EPYC), summing to 14 min.", "Together these used 7.9 vCPU-hours.", "Its runs, timed or not, include those on the perfect crystal, but not any shared ones behind its elements' energies and its competing phases."]}}